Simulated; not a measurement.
{"formula": "CsRbVS3", "space_group": "C2/m", "property": "lattice thermal conductivity", "of": {"temperature_K": 300}, "method": {"name": "the phonons' Boltzmann equation with three-phonon, four-phonon and isotope scattering, and wave-like tunnelling between branches, on forces from r²SCAN+rVV10", "program": "The DFT code, phono3py 4.13 and FourPhonon 1.3, with our own scripts for the force constants", "known_error": "In our test of r²SCAN near 300 K on 7 crystals with such strongly damped phonons, it was typically a factor of 1.4 from the measured value, and mostly too low."}, "notes": ["Cs and Rb are ordered here on sites with like surroundings, over which a real sample may mix them at random. The conductivity is the ordered model's. Scattering by disorder is left out, so the disordered alloy's may be several times lower, above all where it mixes unlike masses.", "The conductivity is a mean over directions, for the perfect lattice as it is at 0 K, whether or not that survives to this temperature.", "The force constants were fitted to the forces in 118 randomly displaced supercells, with Born charges found by perturbation theory with r²SCAN.", "The strongest bonds set the cubic forces' share, which says little of a loosely held atom.", "The carriers' medians are weighted by the heat that each mode carries, and that of the free path needn't be the product of the other two. These medians follow whichever modes still carry the heat, so more scattering can raise them.", "Branches are counted from the lowest at each wavevector.", "The phonons' mesh has 770 wavevectors, and a listed mode's share of the heat is that of all its equivalent wavevectors together. The modes nearest Γ also stand for the longer waves that the mesh misses, so their shares, and those of the lowest frequencies, depend on the mesh.", "Tunnelling between branches is in the conductivity, and is left out of the shares of the heat and of the medians.", "An element's sites are numbered in the order in which the structure lists them.", "Wavevectors q are in the reciprocal axes of the conventional cell."], "caution": "Some of these results are doubtful; see the notes after them.", "values": {"conductivity_W_per_m_K": 0.85, "conductivity_by_axis_W_per_m_K": {"a": 0.76, "b": 0.96, "c": 0.72}, "principal_conductivities_W_per_m_K": [0.7, 0.88, 0.96], "isotopically_pure_conductivity_W_per_m_K": 0.85, "conductivity_in_100_nm_grains_W_per_m_K": 0.7, "conductivity_by_axis_within_one_100_nm_grain_W_per_m_K": {"a": 0.62, "b": 0.8, "c": 0.59}, "frequency_below_which_heat_is_carried_in_100_nm_grains_cm-1": {"50%": 32, "90%": 70}, "percent_of_heat_by_the_lowest_three_branches_in_100_nm_grains": 77, "lattice_thermal_diffusivity_mm2_per_s": 0.69, "isochoric_heat_capacity_MJ_per_m3_K": 1.22, "heat_carriers": {"median_free_path_nm": 17, "median_speed_km_per_s": 1.9, "median_lifetime_ps": 8.2, "percent_of_heat_capacity_that_carries_half_the_heat": 1.1}, "frequency_below_which_heat_is_carried_cm-1": {"50%": 28, "90%": 63}, "percent_of_heat_by_frequency_cm-1": {"0 to 10": 5, "10 to 20": 25, "20 to 30": 25, "30 to 40": 21, "40 to 50": 9, "50 to 60": 4, "60 to 70": 3, "70 to 80": 2, "80 to 90": 1, "90 to 100": 1, "over 100": 5}, "percent_of_heat_by_branch": {"1": 32, "2": 28, "3": 21, "4": 3, "5": 2, "6": 1, "7 to 36": 13}, "modes_that_carry_the_most_heat": [{"branch": 3, "at": "q = (1/5, 1/11, −1/7)", "equivalent_wavevectors": 4, "frequency_cm-1": 20, "speed_km_per_s": 2.8, "lifetime_ps": 28, "percent_of_heat": 2.7}, {"branch": 3, "at": "q = (1/5, 0, −1/7)", "equivalent_wavevectors": 2, "frequency_cm-1": 17, "speed_km_per_s": 3.0, "lifetime_ps": 25, "percent_of_heat": 1.7}, {"branch": 1, "at": "q = (0, 1/11, 1/7)", "equivalent_wavevectors": 4, "frequency_cm-1": 13, "speed_km_per_s": 2.3, "lifetime_ps": 23, "percent_of_heat": 1.6}, {"branch": 3, "at": "q = (0, 1/11, 0)", "equivalent_wavevectors": 2, "frequency_cm-1": 15, "speed_km_per_s": 3.6, "lifetime_ps": 21, "percent_of_heat": 1.5}, {"branch": 3, "at": "q = (0, 1/11, 1/7)", "equivalent_wavevectors": 4, "frequency_cm-1": 25, "speed_km_per_s": 3.3, "lifetime_ps": 11, "percent_of_heat": 1.5}, {"branch": 3, "at": "q = (1/5, 1/11, 0)", "equivalent_wavevectors": 4, "frequency_cm-1": 25, "speed_km_per_s": 3.4, "lifetime_ps": 9.9, "percent_of_heat": 1.5}, {"branch": 1, "at": "q = (1/5, 0, −1/7)", "equivalent_wavevectors": 2, "frequency_cm-1": 6, "speed_km_per_s": 1.1, "lifetime_ps": 150, "percent_of_heat": 1.4}, {"branch": 2, "at": "q = (0, 0, 1/7)", "equivalent_wavevectors": 2, "frequency_cm-1": 12, "speed_km_per_s": 2.5, "lifetime_ps": 27, "percent_of_heat": 1.4}], "heat_capacity_weighted_anharmonic_linewidth_percent_of_frequency": 5.0, "cubic_forces_at_classical_thermal_displacements_percent_of_harmonic": 19, "four_phonon_percent_of_heat_carrying_phonons_scattering": 14, "tunnelling_percent_of_conductivity": 14}, "structure": {"cell": {"a": 13.49, "b": 7.053, "c": 9.813, "beta": 127.01}, "sites": [["Cs", "4i", 0.2077, 0, 0.8191], ["Rb", "4i", 0.4192, 0, 0.6483], ["V", "4i", 0.108, 0, 0.1674], ["S", "4g", 0, 0.2478, 0], ["S", "4i", 0.1107, 0, 0.3877], ["S", "4i", 0.2926, 0, 0.236]], "relaxed_in": "r²SCAN+rVV10", "starting_structure": "a calculated one from the Open Quantum Materials Database"}, "ground_state": {"method": "r²SCAN+rVV10", "program": "dft", "energy_above_hull_meV_per_atom": 0, "magnetic_order": "none"}, "notes_on_the_results": {"notes": ["The direction of the lowest principal value lies 20° from c.", "The conductivity would be 18% higher without four-phonon scattering, and 1% lower in the relaxation-time approximation.", "Our own correction for the longest sound waves, which phono3py's mesh samples poorly, gives 10% of the conductivity.", "The grains' walls are taken to scatter every phonon. The conductivity in grains includes 0.12 W/(m K) of tunnelling, which was calculated again with the walls' scattering added to the modes' widths. The values by axis within one grain include tunnelling.", "Tunnelling isn't calculated again for the mean values without four-phonon scattering and with one isotope of each element, but is held at 0.12 W/(m K).", "By the fitted force constants, the lowest optical mode at Γ is 37 cm⁻¹, moving the atoms mostly along b, with 66% of its kinetic energy on Cs and 32% on S (21% on S3); and the lowest mode of the waves that double the cell, at q = (1, 0, 1/2), is 21 cm⁻¹, moving the atoms mostly along b, with 31% of its kinetic energy on S (11% on S2 and 11% on S1), 27% on Cs, 25% on Rb and 17% on V. Under 40 cm⁻¹ the fit can be off by tens of cm⁻¹, and can hide a weak instability. A mode can be low because its atoms are heavy, so these shares needn't show which atom is held most loosely.", "At 300 K its phonons are strongly damped. Heat then also shifts their frequencies, which is left out, and can change the value by a third or more.", "A separate calculation of its harmonic spectrum, by frozen waves, found no imaginary mode at its own wavevectors.", "The remaining notes are on the crystal's structure and ground state.", "The crystal's relaxation began in space group P-1 with 12 atoms in the primitive cell, and ended within 0.03 Å of the higher symmetry of space group C2/m.", "At its size, the gap in r²SCAN+rVV10 is typically 20 to 40% too narrow, by our tests, and can be under half the real one."]}, "run_times": {"this_property": ["Drawing of randomly displaced supercells: 2 s on 4 vCPUs (AMD EPYC).", "r²SCAN+rVV10 single point, 122 runs: from 6 s (36 atoms, 6 k-points) to 38 s (36 atoms, 18 k-points) on 16 vCPUs, summing to 33 min.", "r²SCAN DFPT permittivity and Born charges with their ground state (12 atoms, 80 k-points, further k-points of its own for the field's response): 15 s on 16 vCPUs (AMD EPYC).", "phono3py and FourPhonon, phonon Boltzmann transport with three-phonon scattering and randomly sampled four-phonon processes, after a fit of force constants to given forces (12 atoms, 770 three-phonon q-points): 8.6 min on 16 vCPUs (AMD EPYC).", "Together these used 11 vCPU-hours."]}}